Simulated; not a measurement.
{"formula": "C5H6N2O5", "space_group": "P-1", "property": "Bader charges", "method": {"name": "r²SCAN+rVV10, with Bader's analysis of the density", "program": "our DFT code", "known_error": "In our tests on over 100 crystals, our DFT code's and VASP's mean charges of an element differed by 0.01 e in the median, and by about 0.3 e at most, in perchlorates, where our DFT code's match a calculation with all the electrons."}, "notes": ["Sites are numbered by element in the order of the structure's list, and are given only where an element's atoms differ by 0.05 e or more.", "A Bader charge is not an oxidation state: in a salt it's usually smaller, and in an alloy it also counts how the atoms share the space.", "Our own script averages the atoms' charges, and gives any maximum of the density on a bond between two like atoms of a non-metal or metalloid to those atoms.", "The remaining notes are on the crystal's structure and ground state.", "In a crystal of molecules, the gap in r²SCAN+rVV10 was typically 35 to 45% narrower than by G₀W₀ in our tests."], "values": {"mean_charges_e": {"C": 1.15, "H": 0.53, "O": -1.25, "N": -1.34}, "charges_of_unlike_sites_e": {"C1": 0.47, "C2": 0.05, "C3": 1.43, "C4": 1.76, "C5": 2.02, "H1": 0.64, "H2": 0.66, "H3": 0.13, "H4": 0.55, "H5": 0.54, "H6": 0.67}, "mean_basin_volumes_Å3": {"C": 6.4, "H": 2.5, "O": 17.0, "N": 13.0}}, "structure": {"cell": {"a": 5.796, "b": 6.561, "c": 9.29, "alpha": 76.93, "beta": 73.27, "gamma": 70.72}, "sites": [["C", "2i", 0.0089, 0.0154, 0.2362], ["C", "2i", 0.0433, 0.141, 0.0984], ["C", "2i", 0.1732, 0.71, 0.9502], ["C", "2i", 0.2166, 0.8441, 0.2968], ["C", "2i", 0.436, 0.8237, 0.7075], ["H", "2i", 0.0591, 0.4601, 0.753], ["H", "2i", 0.2058, 0.5277, 0.5843], ["H", "2i", 0.2282, 0.1283, 0.0251], ["H", "2i", 0.2435, 0.064, 0.5653], ["H", "2i", 0.4394, 0.4011, 0.1191], ["H", "2i", 0.4281, 0.2943, 0.7406], ["O", "2i", 0.1684, 0.588, 0.0746], ["O", "2i", 0.1685, 0.7353, 0.4205], ["O", "2i", 0.2227, 0.4629, 0.687], ["O", "2i", 0.3543, 0.2002, 0.3778], ["O", "2i", 0.4397, 0.8249, 0.2066], ["N", "2i", 0.2226, 0.9678, 0.6701], ["N", "2i", 0.4004, 0.7087, 0.8512]], "relaxed_in": "r²SCAN+rVV10", "starting_structure": "a measured one from the Crystallography Open Database"}, "ground_state": {"method": "r²SCAN+rVV10", "program": "our DFT code", "energy_above_hull_meV_per_atom": 97, "magnetic_order": "none"}, "notes_on_the_results": {"notes": ["The remaining notes are on the crystal's structure and ground state.", "Its volume ends 8% smaller than in the measured structure from which it began. The calculation leaves out thermal and zero-point expansion."]}, "run_times": {"this_property": ["Our DFT code, r²SCAN+rVV10 single point with Bader charges (36 atoms, 140 k-points): 21 s on 16 vCPUs (AMD EPYC)."]}}